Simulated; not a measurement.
{"formula": "La2SnSe", "space_group": "Cmcm", "property": "electric field gradients and quadrupole couplings", "method": {"name": "r²SCAN+rVV10", "program": "dft", "known_error": "In our tests on 74 crystals, 83 quadrupole couplings of various elements lay typically 10% from the measured ones, and within 25% four times in five, though small ones can be far off."}, "notes": ["The gradients are for atoms at rest. Vzz is the tensor's principal value of largest size. A coupling is the size of eQVzz/h, for the isotope's tabulated quadrupole moment Q (Stone, IAEA, INDC(NDS)-0833, 2021). A site's number counts its element's sites in the structure's order.", "Spin–orbit coupling is left out, which can move the gradients at and beside Sn. In our tests it moved some heavy elements' by next to nothing, and Bi's in Bi₂Se₃ by over half."], "caution": "Some of these results are doubtful; see the notes after them.", "structure": {"cell": {"a": 4.518, "b": 24.175, "c": 4.424}, "sites": [["La", "4c", 0, 0.0677, 0.25], ["La", "4c", 0, 0.3151, 0.25], ["Sn", "4c", 0, 0.455, 0.25], ["Se", "4c", 0, 0.191, 0.25]], "relaxed_in": "r²SCAN+rVV10", "starting_structure": "a calculated one from the Alexandria database"}, "values": {"sites": {"La1": {"Vzz_1e21_V_per_m2": 3.63, "asymmetry": 0.41, "Vzz_axis": "along b (towards a neighbouring Se)", "isotope": "139La", "quadrupole_coupling_size_MHz": 18.1, "highest_NQR_line_MHz": 3.81}, "La2": {"Vzz_1e21_V_per_m2": -5.77, "asymmetry": 0.22, "Vzz_axis": "along b (towards a neighbouring Se)", "isotope": "139La", "quadrupole_coupling_size_MHz": 28.7, "highest_NQR_line_MHz": 6.13}, "Sn": {"Vzz_1e21_V_per_m2": -16.8, "asymmetry": 0.34}, "Se": {"Vzz_1e21_V_per_m2": -4.92, "asymmetry": 0.0}}}, "ground_state": {"method": "r²SCAN+rVV10", "program": "dft", "energy_above_hull_meV_per_atom": 35, "magnetic_order": "none"}, "notes_on_the_results": {"notes": ["At Sn and Se, a coarser mesh of k-points may change the gradient by up to a quarter, or by 0.04 × 10²¹ V/m² where it is small.", "The remaining notes are on the crystal's structure and ground state.", "Another structure of this formula, one from Alexandria in space group I4_1/amd, lies 23 meV per atom below the crystal."]}, "run_times": {"this_property": ["r²SCAN+rVV10 single point with electric field gradients, 2 runs (8 atoms): 12 s (800 k-points) and 23 s (1,800 k-points) on 16 vCPUs (AMD EPYC)."]}}